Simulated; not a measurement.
{"property": "capture of carriers at a defect's level", "host": "4H-SiC", "formula": "SiC", "space_group": "P6_3mc", "defect": "Cl on a site of C next to Mg on a site of Si", "symbol": "Cl_C–Mg_Si", "level": "(0/-1)", "lies_on": "the hexagonal site of C and the quasi-cubic site of Si", "series": ["Capture at the levels of Cl_C–Mg_Si in 4H-SiC", "Capture at the (0/-1) level of Cl_C in 4H-SiC, alone and with a neighbouring defect", "Capture at the (0/-1) level of Mg_Si in 4H-SiC, alone and with a neighbouring defect"], "method": "Every value is calculated by DFT, and not measured, in our plane-wave PAW DFT code. Each is under its method's name: the screened hybrid HSE06; DD-r²SCAN, which is r²SCAN with a share of 1/ε∞ = 0.151 of unscreened exact exchange; the middle-range hybrid HISS; or plain r²SCAN, whose gap is too narrow. The cell has 160 sites, on r²SCAN's lattice, with a shifted 2×2×2 k-mesh and smooth cutoffs centred on 390 eV (HSE06, DD-r²SCAN, HISS and r²SCAN). Each charge's start came from a search of many sites, shapes and spins in r²SCAN and HSE06, on an earlier build. HSE06 relaxed those starts. To find two states that a downhill path joins, one charge's structure is then given the other charge and relaxed. Each method relaxed both states at those spins, and followed each along the line through the minima, with closed shells kept unpolarised. Lower electronic states were searched for at both minima's structures, and not at the other points. The points take a looser SCF tolerance than the default, which moved a test's energy by under 0.2 meV. Where the carrier leaves its orbital on the defect, the difference of the two curves is extended as a straight line. Levels have Kumagai and Oba's correction (Phys. Rev. B 89, 195205), and count from that method's own band edges. The ions beyond the cell are added, as a second vibration that a point charge displaces, to the relaxation energies, Huang–Rhys factors, light, barriers and cross-sections. Cross-sections follow Alkauskas, Yan and Van de Walle (Phys. Rev. B 90, 075202), on each method's anharmonic curves. All take HSE06's electron–phonon coupling with the bands within 26 meV of the edge, uncorrected for the cell's charge, and a point charge's Sommerfeld factor at HSE06's harmonic mean mass. That analysis is by our own code. There is no spin–orbit coupling, dispersion term, vibrational entropy or narrowing of the gap by vibrations.", "lab_check": {"result": "This kind missed most of the marks that were set before it was compared with measurements. Only its levels passed. The figures are HSE06's, mostly for Si, Ge and GaN, and no gate oxide or silicon nitride was checked.", "levels": "Passed in HSE06 and DD-r²SCAN, and missed in the other two. 55 of 57 were found, and missed by 0.13 eV on average (10% of the gap), and by up to 0.67. DD-r²SCAN's missed by 0.13, HISS's by 0.18 and r²SCAN's by 0.28. Differences within a host missed by 0.14 eV, which is 90% of their mean size, though those over 0.2 eV had the right sign in 93% of pairs. The only three in oxides (Ga₂O₃ and ZnO) were all about 0.4 eV too shallow (34 to 71% of their depth). HSE06's gaps of GaN and AlN are 8% too narrow, and the other hybrids' 5 to 16% too wide. Oxides' gaps may be further off.", "relaxation_energies": "Missed. 20 were too large by 0.17 eV on average (53% of the measured mean), as an offset and not a factor, and the other hybrids' were larger still. In GaN about 0.07 eV of that comes from how the measured ones are defined. Changes within a host were good to 28%, and those over 0.1 eV had the right sign in 96% of pairs. Ten phonon energies were 37% too low, largely as they leave out the ions beyond the cell.", "light": "Missed. All 16 energies were too low, by 0.45 eV on average (17%; DD-r²SCAN's missed by 12% and HISS's by 11%) and by up to 1.3 in ZnO, though changes over 0.2 eV within a host all had the right sign. Ten widths in GaN were within 11% on average, but their order was unreliable.", "cross_sections": "Missed badly. 30 of 44 got a value. The 16 that release under three times their relaxation energy were off by a median factor of 10, and by up to 10⁵. The other 14 were off by a median factor of about 6,000, and by up to 10¹⁰ or more, nearly all too low, as were all 7 at attractive centres.", "barriers": "Missed. The cross-sections' own had a value for only 11, which missed by 0.02 eV on average, or as much as their size. Of the 16 classical barriers on the curves, 8 were under 0.1 eV, and the rest were 0.12 to 2.3 eV. So a high barrier or a small cross-section here doesn't show that the real capture is slow."}, "known_error": "A random sample, of 69 levels of 25 defects, was repeated in HSE06 in a cell about twice as large, at one k-point. In gaps over 2 eV the levels moved by 0.3% of the gap on average, the relaxation energies by 1.5% of their mean and the barriers by 5% of theirs. In narrower gaps those were 1.3%, 7% and 27%, the last mostly in a few cases. Cross-sections typically moved under twofold, but at worst by over 10⁵ (in Ge). By the later, fuller set of those repeats, about one in nine distances between the minima, and one in seven Huang–Rhys factors, moved by 10% or more. Searching 26 crossings in all coordinates changed their barriers by about 20% of their mean, and lowered 5 by over 0.1 eV. In a small cell, VASP's HSE06 repeated 172 sums of the two relaxation energies to 0.3% of their mean in the wider gaps, and to 0.5% in the narrower. In one more it ended in another electronic state, and was 55% higher. A barrier that rests on an extended curve is rough. Searching 61 defects again, with three times the random moves, found a lower state at 7 of their 183 stable charges (4%).", "definitions": "Q is the mass-weighted distance along the straight line from the higher charge's minimum (x = 0) to the lower's (x = 1). A charge's relaxation energy is its energy at the other's structure above its own minimum. Its phonon energy is from the cell's curvature along Q about that minimum, and its Huang–Rhys factor counts the phonons in its relaxation. A barrier on the curves is the least classical energy at which the two states meet, with the carrier at its band's edge. Tunnelling or a crossing off the line can make a real activation energy far lower, and a repulsive centre's field adds to it. Marcus's is (released − λ)²/4λ, for the mean relaxation energy λ, where the two are within twofold. A capture is inverted if it releases more than the final charge's relaxation energy. Light's energies are vertical ones, between the level and that band's edge. They're given where they lie in the gap and both charges keep the carrier on the defect, and don't show that it glows. A width is at half height, for a Gaussian. It takes one vibration along the line for all those in the cell, and so is narrower than they would give wherever soft and stiff ones both take part. A cross-section is for direct capture by many phonons alone, into one final structure, and is the coefficient over √(3kT/m), with the density-of-states mass. It leaves out capture through excited or hydrogen-like states, other vibrations, Auger capture and light, so a real one can be far larger. The carrier is taken to be in its band, though many oxides trap holes by themselves. A host's atom between the sites, with an empty site beside it, has sometimes just swung aside by about 1 Å, with its bonds whole. A small v is a vacancy.", "notes_with_values_in_HSE06_unless_they_name_another_method": ["Some of these results are doubtful; see the notes after them."], "band_gap_eV": {"HSE06": 3.14, "DD-r²SCAN": 3.5, "HISS": 3.68, "r²SCAN": 2.61}, "level_above_valence_band_eV": {"HSE06": 2.8, "DD-r²SCAN": 2.98, "HISS": 3.21, "r²SCAN": 2.39}, "distance_between_the_minima_u½Å": {"HSE06": 0.99, "DD-r²SCAN": 1.0, "HISS": 1.02, "r²SCAN": 0.97}, "longest_move_of_an_atom_Å": {"HSE06": 0.13, "DD-r²SCAN": 0.12, "HISS": 0.12, "r²SCAN": 0.13}, "part_of_each_relaxation_energy_from_ions_beyond_the_cell_eV": 0.09, "states": [{"charge": 0, "net_spin_μB": 1, "structure_in_HSE06": "One Cl lies on a 4-fold site of C, with 3 Si at 2.21 to 2.48 Å and 1 Mg at 2.32 Å. One Mg lies 0.35 Å from a 4-fold site of Si, with 3 C at 2.02 to 2.03 Å and 1 Cl at 2.32 Å. Those two atoms are 2.32 Å apart.", "relaxation_energy_eV": {"HSE06": 0.53, "DD-r²SCAN": 0.58, "HISS": 0.63, "r²SCAN": 0.5}, "phonon_energy_meV": {"HSE06": 58, "DD-r²SCAN": 61, "HISS": 63, "r²SCAN": 57}, "Huang_Rhys_factor": {"HSE06": 8.4, "DD-r²SCAN": 8.8, "HISS": 9.3, "r²SCAN": 7.9}}, {"charge": -1, "net_spin_μB": 0, "structure_in_HSE06": "One Cl lies on a 4-fold site of C, with 3 Si at 2.20 to 2.60 Å and 1 Mg at 2.31 Å. One Mg lies 0.33 Å from a 4-fold site of Si, with 3 C at 2.02 to 2.03 Å and 1 Cl at 2.31 Å. Those two atoms are 2.31 Å apart. Of the host's other atoms, these have drawn together: Si–Si from 3.08 to 2.46 Å, Si–Si from 3.08 to 2.48 Å and Si–Si from 3.08 to 2.46 Å.", "relaxation_energy_eV": {"HSE06": 0.4, "DD-r²SCAN": 0.45, "HISS": 0.49, "r²SCAN": 0.36}, "phonon_energy_meV": {"HSE06": 59, "DD-r²SCAN": 61, "HISS": 64, "r²SCAN": 56}, "Huang_Rhys_factor": {"HSE06": 6.0, "DD-r²SCAN": 6.6, "HISS": 7.0, "r²SCAN": 5.6}}], "electron_capture": {"reaction": "Cl_C–Mg_Si(0) + e⁻ → Cl_C–Mg_Si(-1)", "centre": "neutral", "energy_released_eV": {"HSE06": 0.34, "DD-r²SCAN": 0.52, "HISS": 0.47, "r²SCAN": 0.22}, "barrier_on_the_curves_eV": {"HSE06": 0.0, "DD-r²SCAN": 0.0, "HISS": 0.0, "r²SCAN": 0.02}, "Marcus's_barrier_eV": {"HSE06": 0.01, "DD-r²SCAN": 0.0, "HISS": 0.0, "r²SCAN": 0.03}, "emitted_light_eV": {"DD-r²SCAN": 0.07}, "absorbed_light_that_frees_the_carrier_eV": {"HSE06": 0.87, "DD-r²SCAN": 1.1, "HISS": 1.1, "r²SCAN": 0.72}, "direct_multiphonon_cross_section_at_300_K_cm²": {"HSE06": 1.8e-14, "DD-r²SCAN": 1.8e-14, "HISS": 1.8e-14, "r²SCAN": 9.8e-15}, "its_range_among_the_hybrids_in_decades": 0.0, "in_HSE06": {"coupling_eV_per_u½Å": 0.095, "coupling_taken_at": "Cl_C–Mg_Si(-1)", "Sommerfeld_factor_at_300_K": 1.0, "coefficient_at_300_K_cm³_per_s": 3.5e-07, "cross_section_cm²": {"150 K": 2.7e-14, "450 K": 1.3e-14}, "its_activation_energy_near_300_K_eV": -0.02}}, "hole_capture": {"reaction": "Cl_C–Mg_Si(-1) + h⁺ → Cl_C–Mg_Si(0)", "centre": "attractive", "energy_released_eV": {"HSE06": 2.8, "DD-r²SCAN": 2.98, "HISS": 3.21, "r²SCAN": 2.39}, "barrier_rests_on_an_extended_curve_in": "HSE06, DD-r²SCAN, HISS and r²SCAN", "barrier_on_the_curves_eV": {"HSE06": "over 2.5", "DD-r²SCAN": "over 2.5", "HISS": "over 2.5"}, "Marcus's_barrier_eV": {"HSE06": "over 2.5", "DD-r²SCAN": "over 2.5", "HISS": "over 2.5", "r²SCAN": 2.22}, "emitted_light_eV": {"HSE06": 2.27, "DD-r²SCAN": 2.4, "HISS": 2.58, "r²SCAN": 1.89}, "its_width_at_0_K_eV": {"HSE06": 0.48, "DD-r²SCAN": 0.5, "HISS": 0.53, "r²SCAN": 0.47}, "absorbed_light_that_frees_the_carrier_eV": {"DD-r²SCAN": 3.43}, "doubts_on_the_cross_section": "In HSE06 the capture releases over three times its relaxation energy, where one vibration gives far too little, and other routes usually take over. An attractive centre often captures much faster through its hydrogen-like states.", "direct_multiphonon_cross_section_at_300_K_cm²": {"HSE06": "under 1e-24", "DD-r²SCAN": "under 1e-24", "HISS": "under 1e-24", "r²SCAN": 4.2e-24}, "in_HSE06": {"coupling_eV_per_u½Å": 0.0079, "coupling_taken_at": "Cl_C–Mg_Si(0)", "Sommerfeld_factor_at_300_K": 13.0}}, "agreement_between_methods": {"the_level_lies": {"in the gap's upper half": "HSE06, DD-r²SCAN, HISS and r²SCAN"}, "the_lower_barrier_on_the_curves_is": {"the electron's": "HSE06, DD-r²SCAN, HISS and r²SCAN"}, "the_electron's_capture_is": {"not inverted": "HSE06, HISS and r²SCAN", "inverted": "DD-r²SCAN"}, "the_hole's_capture_is": {"inverted": "HSE06, DD-r²SCAN, HISS and r²SCAN"}, "range_of_λ_among_the_hybrids_as_percent_of_its_mean": 18}, "atoms_in_HSE06": {"orbital_that_takes_the_carrier": "By Löwdin's projections at x = 0.5 and one k-point, which can make like atoms differ, it has 32% on Si3 (mostly p), and 25% on the half of the atoms that is furthest from the defect.", "bonds_and_near_distances_that_change_most_Å_from_0_to_-1": ["Si3–Si6 2.615 → 2.461", "Si3–Si4 2.627 → 2.482", "Si5–Si3 2.603 → 2.460", "Si3–Cl1 2.478 → 2.600", "Si6–C5 1.899 → 1.947", "Si5–C4 1.885 → 1.929"], "columns": "atom | place at x = 0, in Å from the defect's middle | move to x = 1, in Å | moments at x = 0 and 1, in μB | Bader charges likewise", "nearest_atoms": ["Cl1 | 0.95 0.55 -0.38 | 0.01 0.01 0.00 | 0.02 0.00 | -0.93 -0.93", "Mg1 | -0.95 -0.55 0.38 | 0.02 0.01 -0.01 | 0.00 0.00 | 1.63 1.63", "C1 | -0.66 -2.37 -0.44 | -0.01 0.00 0.00 | 0.00 0.00 | -2.90 -2.90", "C2 | -2.39 0.62 -0.44 | 0.00 0.00 0.00 | 0.00 0.00 | -2.90 -2.90", "C3 | -0.65 -0.37 2.38 | -0.01 0.00 0.00 | 0.00 0.00 | -2.89 -2.90", "Si1 | 0.87 2.61 0.39 | 0.00 0.00 -0.01 | 0.01 0.00 | 2.85 2.85", "Si2 | 0.86 0.51 -2.59 | 0.00 0.00 0.02 | 0.00 0.00 | 2.84 2.85", "Si3 | 2.92 -0.68 0.50 | 0.10 -0.06 0.04 | 0.26 0.00 | 2.42 1.93", "Si4 | 5.52 -0.39 0.29 | -0.05 -0.03 0.02 | 0.07 0.00 | 2.84 2.82", "Si5 | 3.98 -3.04 0.29 | 0.00 0.06 0.02 | 0.07 0.00 | 2.84 2.82", "Si6 | 3.99 -1.28 2.81 | 0.00 0.00 -0.07 | 0.07 0.00 | 2.83 2.80", "C4 | 3.96 -4.82 -0.35 | 0.00 0.02 0.01 | 0.01 0.00 | -2.86 -2.85", "C5 | 3.97 -1.27 4.71 | 0.00 0.00 -0.02 | 0.01 0.00 | -2.86 -2.85"]}, "curves_in_HSE06": {"columns": "x | Q in u½Å | the cell's energy in eV above its own minimum, of Cl_C–Mg_Si(0) | of Cl_C–Mg_Si(-1). Brackets mark a point that the curve leaves out, as one charge's electrons are changing their state there or before it, and a dash one that wasn't obtained.", "points": ["-3.24 | -3.21 | 2.777 | –", "-2.38 | -2.36 | 1.386 | (2.015)", "-1.32 | -1.31 | 0.526 | (1.101)", "-0.58 | -0.58 | 0.122 | 0.655", "0.00 | 0.00 | 0.000 | 0.311", "0.25 | 0.25 | 0.025 | 0.188", "0.50 | 0.50 | 0.105 | 0.090", "0.75 | 0.74 | 0.243 | 0.024", "1.00 | 0.99 | 0.442 | 0.000", "1.62 | 1.60 | 1.223 | 0.176", "2.11 | 2.10 | 2.175 | 0.630", "2.61 | 2.59 | 3.435 | 1.423", "3.11 | 3.08 | (5.041) | 2.623"]}, "host_crystal": {"primitive_cell_Å": ["3.0779 0.0000 0.0000", "-1.5390 2.6655 0.0000", "0.0000 0.0000 10.0772"], "supercell_matrix": [[0, 4, 0], [2, -1, -1], [-5, -2, 0]], "nearest_image_Å": 12.3, "means_over_directions_in_r²SCAN": {"optical_permittivity": 6.64, "static_permittivity": 10.0, "mean_longitudinal_optical_phonon_meV": 121}, "masses_of_one_band_and_valley_in_HSE06": {"electron": {"density_of_states": 0.35, "harmonic_mean": 0.34}, "hole": {"density_of_states": 1.6, "harmonic_mean": 0.68}}}, "notes_on_the_results": {"notes_with_values_in_HSE06_unless_they_name_another_method": ["In HSE06, DD-r²SCAN, HISS and r²SCAN part of the carrier's orbital lies far from the defect's middle, so its values may depend on the cell's size."]}, "run_times": ["HSE06 relaxation and search for lower electronic states in our DFT code, 3 runs (160 atoms): 23 to 38 s each on one H100.", "HSE06 in our DFT code: both charges' relaxations, the points of both curves, and the searches for lower electronic states (160 atoms): 164 s on one H100.", "HSE06 relaxation of the perfect supercell, and band edges in the primitive cell, in our DFT code (160 atoms): 12 s on one H200.", "HSE06 electron–phonon couplings with the band edges in our DFT code (160 atoms): 114 s on one H100.", "DD-r²SCAN in our DFT code: both charges' relaxations, the points of both curves, and the searches for lower electronic states (160 atoms): 210 s on one H100.", "DD-r²SCAN relaxation of the perfect supercell, and band edges in the primitive cell, in our DFT code (160 atoms): 15 s on one H100.", "HISS in our DFT code: both charges' relaxations, the points of both curves, and the searches for lower electronic states (160 atoms): 238 s on one H100.", "HISS relaxation of the perfect supercell, and band edges in the primitive cell, in our DFT code (160 atoms): 33 s on one H200.", "r²SCAN in our DFT code: both charges' relaxations, the points of both curves, and the searches for lower electronic states (160 atoms): 1,071 s on 32 vCPUs (AMD EPYC 9755).", "r²SCAN relaxation of the perfect supercell, and band edges in the primitive cell, in our DFT code (160 atoms): 17 s on 32 vCPUs (AMD EPYC)."]}